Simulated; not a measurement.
{"formula": "Mg6SnO8", "space_group": "Fm-3m", "property": "large polarons", "method": {"name": "r²SCAN, by Fröhlich's model and Feynman's solution of it, from the band masses, the Born charges and the vibrations at Γ", "program": "dft", "known_error": "In our tests on six simple semiconductors and halides, the electrons' coupling lay within 20% of the value that follows from measurements in five (listed by Devreese, arXiv:cond-mat/0004497) and was half of it in CuCl (whose measured phonon we took from memory), and holes, edges of d or f bands and compounds of Pb, Bi or Po weren't tested."}, "notes": ["Spin–orbit coupling is left out. Where an edge is made of the levels of Sn, other than s levels, it can change that carrier's mass severalfold, and the other values change with the mass.", "Masses are in electron masses, at the polar phonons' energy from each band edge, and α is the Fröhlich coupling. The model leaves out short-range forces, which can trap a carrier whatever its α.", "The remaining notes are on the crystal's structure and ground state.", "The gap in r²SCAN is typically 20 to 30% too narrow, by our tests."], "values": {"electron_frohlich_coupling": 1.73, "electron_polaron_binding_meV": 146, "electron_polaron_mass_m_e": 0.51, "hole_frohlich_coupling": 5.02, "hole_polaron_binding_meV": 445, "hole_polaron_mass_m_e": null, "mean_longitudinal_polar_phonon_meV": 82}, "structure": {"cell": {"a": 8.537}, "sites": [["Mg", "24d", 0, 0.25, 0.25], ["Sn", "4a", 0, 0, 0], ["O", "8c", 0.25, 0.25, 0.25], ["O", "24e", 0.2391, 0, 0]], "relaxed_in": "r²SCAN", "starting_structure": "a guess, made by putting other elements into a known structure and scaling its cell"}, "ground_state": {"method": "r²SCAN", "program": "dft", "energy_above_hull_meV_per_atom": 64, "magnetic_order": "none"}, "notes_on_the_results": {"notes": ["ε∞ is 3.08 and ε₀ is 9.70, and 1/ε∞ − 1/ε₀, as a mean over directions, is 0.222. The longitudinal polar modes that screen most lie between 69 and 86 meV.", "Electrons, at Γ: the conductivity mass is 0.37, and α uses ⟨√m⟩² = 0.37. Summed over the polar modes, α is 1.73, and with a mean phonon of 82 meV the length √(ħ/2mω) is 11.3 Å. The polaron is bound by 146 meV, and its mass is 0.51.", "Holes, at X: the conductivity mass is 2.6, and α uses ⟨√m⟩² = 3.1. Summed over the polar modes, α is 5.02, and with a mean phonon of 82 meV the length √(ħ/2mω) is 3.9 Å. The polaron is bound by 445 meV, and its mass is 27. With the band's anisotropy, the coupling is taken to add to the polaron's mass as α = 6.59 would in a round band. By direction and band, the masses run from about 1.6 to 13 or more, so one mass stands for them only roughly. The polaron's mass counts as no value, since at so strong a coupling it rises steeply with any error in α, and the carrier may trap itself. At 0.74 Å⁻¹ from this edge the band is still within 0.01 eV of it, where even the heaviest fitted mass would put it 0.15 eV away. So these carriers are heavier along that way than the model takes them to be, and their values are rough."]}, "run_times": {"this_property": ["r²SCAN DFPT Γ-point phonons, permittivity and Born charges with their ground state (15 atoms, 4×4×4 k-mesh, further k-points of its own for the field's response): 16 s on 16 vCPUs (AMD EPYC).", "r²SCAN single point with band energies, 2 runs (15 atoms, 4×4×4 k-mesh): 10 s (bands at 56 k-points) and 11 s (bands at 49 k-points) on 4 vCPUs (AMD EPYC).", "Together these used 5.7 vCPU-minutes."]}}